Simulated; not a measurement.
{"formula": "YbPb3", "space_group": "Pm-3m", "property": "orbital make-up of the electronic states", "method": {"name": "r²SCAN, with Löwdin's projections of the states", "program": "our DFT code", "known_error": "In our tests on 61 crystals, our DFT code and VASP agreed within 0.05 eV on a centre and 1 point on a share nine times in ten, but another choice of orbitals often changes a share by 10 to 60% of itself, and typically moves a centre by 0.1 eV, or by 0.3 for an early metal's d and 0.7 for a metal's p."}, "notes": ["Our DFT code projects the states on free atoms' orbitals, made orthogonal by Löwdin's method, and our own script averages over energy, so counts and shares are approximate.", "A shell's centre is the mean energy of the middle 80% of its filled states, over all its element's atoms, and its marks are the means around their 10% and 90% points. Its count includes its share of the bonds, so a formally empty shell has one too.", "Energies are from the Fermi level, and states are counted down to −12 eV, or −17 for Yb 5d, Pb 6s and Pb 6p. A shell may have gaps between its marks, so its centre is a mean and needn't be a level. Weight in a distant band can pull a mark far out, and the centre too.", "Densities of states are of both spins, and are converged to about 5%, except beside narrow peaks and in dips. Those at the Fermi level are averaged over about 0.1 eV, so beside a steep edge they take in its tail.", "The rest of the states lies in shells that aren't named, such as most elements' outer s, or in no orbital, as between the atoms. Most metals' empty p shells aren't projected on, so their neighbours' counts and shares take in part of that weight.", "The d shell of Yb is wide enough to take in part of the neighbours' states, so its weight in the filled states and at the Fermi level can be too high.", "These states are calculated without spin–orbit coupling, which would split Pb 6p and Yb 4f.", "The remaining notes are on the crystal's structure and ground state.", "r²SCAN binds trivalent Yb too weakly, by about 0.6 eV for each Yb atom beyond its usual error, and divalent YbCl₂ by 0.4, in our tests against measurement. It also puts Yb's filled 4f levels too high, which narrows the gap of a compound of divalent Yb or closes it."], "structure": {"cell": {"a": 4.866}, "sites": [["Yb", "1a", 0, 0, 0], ["Pb", "3c", 0, 0.5, 0.5]], "relaxed_in": "r²SCAN", "starting_structure": "a measured one from the Crystallography Open Database"}, "values": {"filled_shells": {"Yb 5d": {"electrons_per_atom": 1.8, "centre_eV": -4.23, "lower_mark_eV": -9.8, "upper_mark_eV": -0.7}, "Yb 4f": {"electrons_per_atom": 13.8, "centre_eV": -0.64, "lower_mark_eV": -0.7, "upper_mark_eV": -0.6}, "Pb 6s": {"electrons_per_atom": 1.6, "centre_eV": -8.55, "lower_mark_eV": -10.8, "upper_mark_eV": -4.0}, "Pb 6p": {"electrons_per_atom": 2.3, "centre_eV": -2.68, "lower_mark_eV": -7.4, "upper_mark_eV": -0.8}}, "states_at_the_fermi_level_per_eV_per_atom": 0.27, "mean_states_per_eV_per_atom_in_ranges_from_the_fermi_level": {"−1.5 to 0 eV": 2.72, "−0.3 to 0 eV": null, "0 to 0.3 eV": null, "0 to 1.5 eV": 0.56}, "shares_at_the_fermi_level_percent": {"Pb 6p": 55, "Yb 5d": 21, "Yb 4f": 15, "Pb 6s": 6, "the rest": 3}, "states_at_the_fermi_level_per_eV_per_atom_of_its_element": {"Yb 5d": 0.22, "Yb 4f": 0.16, "Pb 6s": 0.023, "Pb 6p": 0.2}}, "ground_state": {"method": "r²SCAN", "program": "our DFT code", "energy_above_hull_meV_per_atom": 0, "magnetic_order": "none"}, "notes_on_the_results": {"notes": ["No value is given for the mean density of states from −0.3 to 0 eV or from 0 to 0.3 eV, since the k-mesh may be too coarse for them."]}, "run_times": {"this_property": ["Our DFT code, r²SCAN single point with density of states (4 atoms, 7×7×7 k-mesh, 14×14×14 k-mesh for the density of states): 13 s on 4 vCPUs (AMD EPYC)."]}}